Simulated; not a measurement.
{"formula": "PbLa3I3", "space_group": "I4_132", "property": "band gap", "method": {"name": "HSE06, without phonons or spin–orbit coupling, but for the values that name the coupling", "program": "dft", "known_error": "In our tests HSE06 closed several narrow gaps, of up to 0.3 eV, and an optical one of 0.75 eV. A zero can also be false where the real crystal has a lower symmetry."}, "notes": ["The calculation keeps the crystal's symmetry, so it could miss a gap that needs orbitals or charges to order, or atoms to pair."], "structure": {"cell": {"a": 12.936}, "sites": [["Pb", "8a", 0.125, 0.125, 0.125], ["La", "24g", 0.125, 0.1184, 0.3684], ["I", "24h", 0.125, 0.3832, 0.8668]], "relaxed_in": "r²SCAN+rVV10", "starting_structure": "a measured one from the Crystallography Open Database"}, "values": {"band_gap_eV": 0.0, "band_gap_with_spin_orbit_eV": 0.0}, "ground_state": {"method": "r²SCAN+rVV10", "program": "dft", "energy_above_hull_meV_per_atom": 0, "band_gap_eV": 0.0, "band_gap_with_spin_orbit_eV": 0.0, "magnetic_order": "none"}, "notes_on_the_results": {"notes": ["When HSE06 is made self-consistent with spin–orbit coupling, there is still no gap."]}, "run_times": {"this_property": ["HSE06 single point with band energies (28 atoms, 2×2×2 k-mesh, bands at 2 k-points): 90 s on 32 vCPUs (AMD EPYC).", "r²SCAN+SOC single point with band energies (28 atoms, 3×3×3 k-mesh, with a search for the band edges over many further k-points): 50 s on 16 vCPUs (AMD EPYC).", "HSE06 single point with band energies (28 atoms, 3×3×3 k-mesh, bands at 3 k-points): 1.8 min on 32 vCPUs (AMD EPYC).", "HSE06+SOC single point with band energies (28 atoms, 3×3×3 k-mesh, bands at 1 k-point): 22 min on 8 vCPUs (AMD EPYC).", "r²SCAN single point (28 atoms, 2×2×2 k-mesh): 28 s on 4 vCPUs (Intel Xeon Platinum 8488C).", "r²SCAN single point (28 atoms, 5×5×5 k-mesh): 18 s on 16 vCPUs (AMD EPYC).", "r²SCAN single point with band energies (28 atoms, 4×4×4 k-mesh, bands at 19 k-points): 26 s on 16 vCPUs (AMD EPYC).", "Together these used 5.1 vCPU-hours."]}}